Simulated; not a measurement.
{"formula": "ZrSi2O6", "space_group": "C2/c", "property": "point defect", "of": {"defect": "interstitial Si"}, "method": {"name": "DD-RSH-CAM supercell at one k-point, with the atoms held where r²SCAN left them after a search in PBEsol, and corrected for its size", "program": "VASP 6.6.1, with our DFT code for the band gap and the permittivities, and pydefect 0.10.1 for the correction"}, "notes": ["Charges from +4 to −2 were calculated, in a supercell of 72 atoms whose images lie 9.9 Å apart. There, at one mean-value k-point, away from Γ, VASP relaxed 26 defect structures with PBEsol, and then, with r²SCAN, the best at each charge that the defect held. A relaxation stops, often at its first step in the second functional, once it is predicted to gain under 4 meV more in the first or 8 meV in the second, and that gain is counted. One that runs out of steps may have up to 50 meV left. The size correction (after Kumagai and Oba) uses a static permittivity of 6.6 to 8.1 by axis.", "Each charge's spin was chosen at a k-point that splits degenerate levels, and in PBEsol unless another came close there, so a higher one may be the true one. Only its likeliest places were calculated, so a lower one may have been missed. Only the nearest neighbours are listed, so longer bonds may be left out.", "The remaining notes are on the crystal's structure and ground state.", "The gap in r²SCAN is typically 20 to 30% too narrow, by our tests."], "caution": "Some of these results are doubtful; see the notes after them.", "values": {"host_band_gap_eV": 9.17, "stable_charges": [4, 2, 1, 0, -1, -2], "transition_levels": [{"charges": "+4/+2", "above_valence_band_eV": 4.3, "below_conduction_band_eV": 4.88}, {"charges": "+2/+1", "above_valence_band_eV": 5.95, "below_conduction_band_eV": 3.22}, {"charges": "+1/0", "above_valence_band_eV": 6.48, "below_conduction_band_eV": 2.7}, {"charges": "0/-1", "above_valence_band_eV": 6.82, "below_conduction_band_eV": 2.36}, {"charges": "-1/-2", "above_valence_band_eV": 7.42, "below_conduction_band_eV": 1.76}]}, "structure": {"cell": {"a": 9.901, "b": 9.202, "c": 5.373, "beta": 109.2}, "sites": [["Zr", "4e", 0, 0.1175, 0.25], ["Si", "8f", 0.2011, 0.4208, 0.2432], ["O", "8f", 0.1228, 0.0643, 0.6418], ["O", "8f", 0.1447, 0.2553, 0.2124], ["O", "8f", 0.1442, 0.4998, 0.9595]], "relaxed_in": "r²SCAN", "starting_structure": "a calculated one from the Alexandria database"}, "ground_state": {"method": "r²SCAN", "program": "our DFT code", "energy_above_hull_meV_per_atom": 58, "magnetic_order": "none"}, "notes_on_the_results": {"notes": ["VASP then ran DD-RSH-CAM on seven of the defect's structures and on the perfect cell, with the atoms held. Those are the states that were stable in r²SCAN or might become so, and the hybrid hasn't tested any other charge. The valence-band top is the perfect cell's highest level, moved by r²SCAN's step from its k-point to the true top, and the gap of 9.2 eV is DD-RSH-CAM's by our DFT code. DD-RSH-CAM's share of exact exchange falls from 100% at short range to 34% at long range, which is the inverse of the crystal's electronic permittivity, and is half way between at 0.3 Å. Where a band edge is made of d levels whose shell isn't full, DD-RSH-CAM's gap can be far too wide: by 1 to 3 eV in the monoxides from MnO to NiO (Liu et al., 2020, J. Phys.: Condens. Matter 32, 015502). In our tests it is 0.7 eV too wide in TiO₂, whose shell is empty, and in LiCoO₂, whose cobalt has no moment, it is 6.5 eV where HSE06 gives 4.2.", "As the Fermi level rises through the gap, the defect's charge goes from +4 to +2, then +1, then 0, then −1, then −2. (+4/+2) lies 4.30 eV above the valence-band top and 4.88 eV below the conduction-band bottom. It takes more than one electron at once (negative U), and there the charge +3 lies 1.07 eV higher. (+2/+1) lies 5.95 eV above the valence-band top and 3.22 eV below the conduction-band bottom. (+1/0) lies 6.48 eV above the valence-band top and 2.70 eV below the conduction-band bottom. (0/−1) lies 6.82 eV above the valence-band top and 2.36 eV below the conduction-band bottom. (−1/−2) lies 7.42 eV above the valence-band top and 1.76 eV below the conduction-band bottom.", "Counting from the valence-band top, the study from r²SCAN's energies, in HSE06's gap of 6.8 eV, has (+4/+2) at 2.75 eV; (+2/+1) at 4.32 eV; (+1/0) at 4.74 eV; (0/−1) at 5.41 eV; (−1/−2) at 5.73 eV. That puts (+4/+2) 4.04 eV, (+2/+1) 2.46 eV, (+1/0) 2.05 eV, (0/−1) 1.38 eV and (−1/−2) 1.06 eV below HSE06's conduction-band bottom.", "At a charge of +2, it has 2 O at 1.79 to 1.85 Å. At a charge of +1, with one unpaired electron and 58% of the atoms' spin on one Si, it has 2 O at 1.97 Å. At a charge of 0, it has 2 O at 2.04 Å. At a charge of +4, it has 4 O at 1.61 to 1.76 Å, and one Si atom has moved 1.4 Å away from it. At a charge of −1, with one unpaired electron and 63% of the atoms' spin on one Si and one Zr, it has 1 O at 1.90 Å.", "At a charge of +4, DD-RSH-CAM leaves a force of 0.8 eV/Å, net of any in the perfect cell, on an atom, so that state might gain up to some tenths of an eV by relaxing.", "In the study in r²SCAN, the last electron at a charge of −2 is bound hardly more deeply, if at all, than one that traps itself in the perfect crystal, which gains 0.96 eV with its self-interaction avoided. So it may belong or pass to the host, and that charge may not be stable."], "on_the_method": {"known_error": "This sort of defect wasn't checked systematically, but donors' levels deeper than 0.1 eV were 0.4 eV from measured ones on average, and anion vacancies' 0.2 eV."}}, "run_times": {"this_property": ["Our DFT code, r²SCAN DFPT permittivity and Born charges with their ground state (18 atoms, 45 k-points, further k-points of its own for the field's response): 13 s on 4 vCPUs (AMD EPYC 9R45).", "Our DFT code, RPA@r²SCAN dielectric matrix at one q-point with its ground state (18 atoms, 2 k-points, 964 empty bands, 150 eV screening cutoff): 22 s on 16 vCPUs (Intel Xeon).", "Our DFT code, DD-RSH-CAM single point (18 atoms, 24 k-points): 52 s on 16 vCPUs (AMD EPYC).", "Our DFT code, DD-RSH-CAM's screened stand-in single point with band energies (18 atoms, 24 k-points, bands at 3 k-points): 79 s on 16 vCPUs (Intel Xeon).", "Our DFT code, r²SCAN single point (18 atoms, 45 k-points): 8 s on 4 vCPUs (Intel Xeon 6975P-C).", "Our DFT code, HSE06 single point with band energies (18 atoms, 24 k-points, bands at 3 k-points): 52 s on 16 vCPUs (Intel Xeon).", "Our DFT code, r²SCAN single point with band energies (18 atoms, 90 k-points, bands at 4 k-points): 53 s on 4 vCPUs (AMD EPYC 7R43).", "Our DFT code, r²SCAN DFPT Γ-point phonons, permittivity and Born charges with their ground state (18 atoms, 45 k-points, further k-points of its own for the field's response): 26 s on 16 vCPUs (AMD EPYC).", "pydefect, finite-size charge corrections, 33 runs: 2 to 4 s each on 4 vCPUs, summing to 84 s.", "Its runs, timed or not, include those on the perfect crystal, and the semilocal search for the defect's structures."]}}